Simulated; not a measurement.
{"property": "capture of carriers at a defect's level", "host": "α-quartz SiO₂", "formula": "SiO2", "space_group": "P3_221", "defect": "an interstitial F next to an interstitial H", "symbol": "F_i–H_i", "level": "(+1/0)", "method": "Every value is calculated by DFT, and not measured, in our plane-wave PAW DFT code. Each is under its method's name: the screened hybrid HSE06; DD-r²SCAN, which is r²SCAN with a share of 1/ε∞ = 0.417 of unscreened exact exchange; the middle-range hybrid HISS; or plain r²SCAN, whose gap is too narrow. The cell has 144 sites, on r²SCAN's lattice, with one mean-value k-point and smooth cutoffs centred on 510 eV (HSE06 and HISS) and 570 eV (DD-r²SCAN and r²SCAN). Each charge's start came from a search of many sites, shapes and spins in r²SCAN and HSE06, on an earlier build. HSE06 relaxed those starts. To find two states that a downhill path joins, one charge's structure is then given the other charge and relaxed. Each method relaxed both states at those spins, and followed each along the line through the minima, with closed shells kept unpolarised. Lower electronic states were searched for at both minima's structures, and not at the other points. The points take a looser SCF tolerance than the default, which moved a test's energy by under 0.2 meV. Where the carrier leaves its orbital on the defect, the difference of the two curves is extended as a straight line. Levels have Kumagai and Oba's correction (Phys. Rev. B 89, 195205), and count from that method's own band edges. The ions beyond the cell are added, as a second vibration that a point charge displaces, to the relaxation energies, Huang–Rhys factors, light, barriers and cross-sections. Cross-sections follow Alkauskas, Yan and Van de Walle (Phys. Rev. B 90, 075202), on each method's anharmonic curves. All take HSE06's electron–phonon coupling with the bands within 26 meV of the edge, uncorrected for the cell's charge, and a point charge's Sommerfeld factor at HSE06's harmonic mean mass. That analysis is by our own code. There is no spin–orbit coupling, dispersion term, vibrational entropy or narrowing of the gap by vibrations.", "lab_check": {"result": "This kind missed most of the marks that were set before it was compared with measurements. Only its levels passed. The figures are HSE06's, mostly for Si, Ge and GaN, and no gate oxide or silicon nitride was checked.", "levels": "Passed in HSE06 and DD-r²SCAN, and missed in the other two. 55 of 57 were found, and missed by 0.13 eV on average (10% of the gap), and by up to 0.67. DD-r²SCAN's missed by 0.13, HISS's by 0.18 and r²SCAN's by 0.28. Differences within a host missed by 0.14 eV, which is 90% of their mean size, though those over 0.2 eV had the right sign in 93% of pairs. The only three in oxides (Ga₂O₃ and ZnO) were all about 0.4 eV too shallow (34 to 71% of their depth). HSE06's gaps of GaN and AlN are 8% too narrow, and the other hybrids' 5 to 16% too wide. Oxides' gaps may be further off.", "relaxation_energies": "Missed. 20 were too large by 0.17 eV on average (53% of the measured mean), as an offset and not a factor, and the other hybrids' were larger still. In GaN about 0.07 eV of that comes from how the measured ones are defined. Changes within a host were good to 28%, and those over 0.1 eV had the right sign in 96% of pairs. Ten phonon energies were 37% too low, largely as they leave out the ions beyond the cell.", "light": "Missed. All 16 energies were too low, by 0.45 eV on average (17%; DD-r²SCAN's missed by 12% and HISS's by 11%) and by up to 1.3 in ZnO, though changes over 0.2 eV within a host all had the right sign. Ten widths in GaN were within 11% on average, but their order was unreliable.", "cross_sections": "Missed badly. 30 of 44 got a value. The 16 that release under three times their relaxation energy were off by a median factor of 10, and by up to 10⁵. The other 14 were off by a median factor of about 6,000, and by up to 10¹⁰ or more, nearly all too low, as were all 7 at attractive centres.", "barriers": "Missed. The cross-sections' own had a value for only 11, which missed by 0.02 eV on average, or as much as their size. Of the 16 classical barriers on the curves, 8 were under 0.1 eV, and the rest were 0.12 to 2.3 eV. So a high barrier or a small cross-section here doesn't show that the real capture is slow."}, "known_error": "A random sample, of 69 levels of 25 defects, was repeated in HSE06 in a cell about twice as large, at one k-point. In gaps over 2 eV the levels moved by 0.3% of the gap on average, the relaxation energies by 1.5% of their mean and the barriers by 5% of theirs. In narrower gaps those were 1.3%, 7% and 27%, the last mostly in a few cases. Cross-sections typically moved under twofold, but at worst by over 10⁵ (in Ge). By the later, fuller set of those repeats, about one in nine distances between the minima, and one in seven Huang–Rhys factors, moved by 10% or more. Searching 26 crossings in all coordinates changed their barriers by about 20% of their mean, and lowered 5 by over 0.1 eV. In a small cell, VASP's HSE06 repeated 172 sums of the two relaxation energies to 0.3% of their mean in the wider gaps, and to 0.5% in the narrower. In one more it ended in another electronic state, and was 55% higher. A barrier that rests on an extended curve is rough. Searching 61 defects again, with three times the random moves, found a lower state at 7 of their 183 stable charges (4%).", "definitions": "Q is the mass-weighted distance along the straight line from the higher charge's minimum (x = 0) to the lower's (x = 1). A charge's relaxation energy is its energy at the other's structure above its own minimum. Its phonon energy is from the cell's curvature along Q about that minimum, and its Huang–Rhys factor counts the phonons in its relaxation. A barrier on the curves is the least classical energy at which the two states meet, with the carrier at its band's edge. Tunnelling or a crossing off the line can make a real activation energy far lower, and a repulsive centre's field adds to it. Marcus's is (released − λ)²/4λ, for the mean relaxation energy λ, where the two are within twofold. A capture is inverted if it releases more than the final charge's relaxation energy. Light's energies are vertical ones, between the level and that band's edge. They're given where they lie in the gap and both charges keep the carrier on the defect, and don't show that it glows. A width is at half height, for a Gaussian. It takes one vibration along the line for all those in the cell, and so is narrower than they would give wherever soft and stiff ones both take part. A cross-section is for direct capture by many phonons alone, into one final structure, and is the coefficient over √(3kT/m), with the density-of-states mass. It leaves out capture through excited or hydrogen-like states, other vibrations, Auger capture and light, so a real one can be far larger. The carrier is taken to be in its band, though many oxides trap holes by themselves. A host's atom between the sites, with an empty site beside it, has sometimes just swung aside by about 1 Å, with its bonds whole. A small v is a vacancy.", "notes_with_values_in_HSE06_unless_they_name_another_method": ["Some of these results are doubtful; see the notes after them."], "band_gap_eV": {"HSE06": 7.82, "DD-r²SCAN": 10.58, "HISS": 8.97, "r²SCAN": 6.61}, "level_above_valence_band_eV": {"HSE06": 0.54, "DD-r²SCAN": 2.2, "HISS": 1.09, "r²SCAN": -0.18}, "distance_between_the_minima_u½Å": {"HSE06": 2.34, "DD-r²SCAN": 2.25, "HISS": 2.27, "r²SCAN": 2.31}, "longest_move_of_an_atom_Å": {"HSE06": 0.22, "DD-r²SCAN": 0.19, "HISS": 0.2, "r²SCAN": 0.23}, "part_of_each_relaxation_energy_from_ions_beyond_the_cell_eV": 0.33, "states": [{"charge": 1, "net_spin_μB": 1, "structure_in_HSE06": "One F lies between the sites, with 1 Si at 1.62 Å and 1 O at 2.08 Å. One H lies between the sites, with 1 O at 1.01 Å. Those two atoms are 3.22 Å apart.", "relaxation_is_a_rough_one_from_an_extended_curve_in": "HSE06, HISS and r²SCAN", "relaxation_energy_eV": {"HSE06": 1.62, "DD-r²SCAN": 1.92, "HISS": 1.83, "r²SCAN": 1.26}, "phonon_energy_meV": {"HSE06": 46, "DD-r²SCAN": 51, "HISS": 50, "r²SCAN": 34}, "Huang_Rhys_factor": {"HSE06": 31.0, "DD-r²SCAN": 34.0, "HISS": 33.0, "r²SCAN": 30.0}}, {"charge": 0, "net_spin_μB": 0, "structure_in_HSE06": "One F lies between the sites, with 1 Si at 1.62 Å. One H lies between the sites, with 1 O at 0.98 Å. Those two atoms are 3.13 Å apart.", "relaxation_energy_eV": {"HSE06": 2.01, "DD-r²SCAN": 2.2, "HISS": 2.16, "r²SCAN": 1.72}, "phonon_energy_meV": {"HSE06": 52, "DD-r²SCAN": 59, "HISS": 58, "r²SCAN": 47}, "Huang_Rhys_factor": {"HSE06": 35.0, "DD-r²SCAN": 34.0, "HISS": 34.0, "r²SCAN": 32.0}}], "electron_capture": {"reaction": "F_i–H_i(+1) + e⁻ → F_i–H_i(0)", "centre": "attractive", "energy_released_eV": {"HSE06": 7.29, "DD-r²SCAN": 8.38, "HISS": 7.89, "r²SCAN": 6.78}, "barrier_on_the_curves_eV": {"HSE06": "over 2.5", "DD-r²SCAN": "over 2.5", "HISS": "over 2.5", "r²SCAN": "over 2.5"}, "Marcus's_barrier_eV": {"HSE06": "over 2.5", "DD-r²SCAN": "over 2.5", "HISS": "over 2.5", "r²SCAN": "over 2.5"}, "emitted_light_eV": {"HSE06": 5.27, "DD-r²SCAN": 6.17, "HISS": 5.73, "r²SCAN": 5.06}, "its_width_at_0_K_eV": {"HSE06": 0.86, "DD-r²SCAN": 0.89, "HISS": 0.88, "r²SCAN": 0.84}, "absorbed_light_that_frees_the_carrier_eV": {"DD-r²SCAN": 10.3}, "doubts_on_the_cross_section": "In HSE06 the capture releases over three times its relaxation energy, where one vibration gives far too little, and other routes usually take over. An attractive centre often captures much faster through its hydrogen-like states.", "direct_multiphonon_cross_section_at_300_K_cm²": {"HSE06": "under 1e-24", "DD-r²SCAN": "under 1e-24", "HISS": "under 1e-24", "r²SCAN": "under 1e-24"}, "in_HSE06": {"coupling_eV_per_u½Å": 0.0079, "coupling_taken_at": "F_i–H_i(+1)", "Sommerfeld_factor_at_300_K": 25.0}}, "hole_capture": {"reaction": "F_i–H_i(0) + h⁺ → F_i–H_i(+1)", "centre": "neutral", "energy_released_eV": {"HSE06": 0.54, "DD-r²SCAN": 2.2, "HISS": 1.09, "r²SCAN": -0.18}, "barrier_rests_on_an_extended_curve_in": "HSE06, DD-r²SCAN, HISS and r²SCAN", "barrier_on_the_curves_eV": {"HSE06": 0.2, "DD-r²SCAN": 0.02, "HISS": 0.09, "r²SCAN": 0.42}, "Marcus's_barrier_eV": {"HSE06": 0.23, "DD-r²SCAN": 0.0, "HISS": 0.1, "r²SCAN": 0.47}, "emitted_light_eV": {"DD-r²SCAN": 0.28}, "absorbed_light_that_frees_the_carrier_eV": {"HSE06": 2.55, "DD-r²SCAN": 4.41, "HISS": 3.25, "r²SCAN": 1.55}, "direct_multiphonon_cross_section_at_300_K_cm²": {"HSE06": 9.9e-18, "DD-r²SCAN": 5e-15, "HISS": 4.5e-16, "r²SCAN": 1e-21}, "its_range_among_the_hybrids_in_decades": 2.7, "in_HSE06": {"coupling_eV_per_u½Å": 0.019, "coupling_taken_at": "F_i–H_i(+1)", "Sommerfeld_factor_at_300_K": 1.0, "coefficient_at_300_K_cm³_per_s": 5.6e-11, "cross_section_cm²": {"150 K": 2.3e-18, "450 K": 3.1e-17}, "its_activation_energy_near_300_K_eV": 0.07}}, "agreement_between_methods": {"the_level_lies": {"in the gap's lower half": "HSE06, DD-r²SCAN and HISS", "outside the gap": "r²SCAN"}, "the_lower_barrier_on_the_curves_is": {"the hole's": "HSE06, DD-r²SCAN, HISS and r²SCAN"}, "the_electron's_capture_is": {"inverted": "HSE06, DD-r²SCAN, HISS and r²SCAN"}, "the_hole's_capture_is": {"not inverted": "HSE06, HISS and r²SCAN", "inverted": "DD-r²SCAN"}, "range_of_λ_among_the_hybrids_as_percent_of_its_mean": 12}, "atoms_in_HSE06": {"orbital_that_takes_the_carrier": "By Löwdin's projections at x = 0.5 and one k-point, which can make like atoms differ, it has 66% on O3 (mostly p), 10% on F1 (mostly p) and 7% on O7 (mostly p), and 3% on the half of the atoms that is furthest from the defect.", "columns": "atom | place at x = 0, in Å from the defect's middle | move to x = 1, in Å | moments at x = 0 and 1, in μB | Bader charges likewise", "nearest_atoms": ["F1 | -0.15 -1.30 -0.94 | -0.09 -0.04 0.20 | 0.13 0.00 | -0.78 -0.88", "H1 | 0.15 1.30 0.94 | 0.03 -0.03 -0.01 | 0.00 0.00 | 0.67 0.66", "O1 | -0.14 0.39 0.62 | 0.02 -0.02 0.07 | 0.00 0.00 | -1.54 -1.51", "O2 | 0.20 2.71 1.63 | -0.02 0.06 0.02 | 0.00 0.00 | -1.65 -1.66", "Si1 | 0.73 0.06 -0.92 | 0.00 -0.14 -0.11 | 0.01 0.00 | 3.36 3.36", "O3 | 1.19 -0.79 -2.45 | 0.05 0.07 0.01 | 0.73 0.00 | -1.00 -1.66", "Si2 | -1.76 0.11 1.07 | 0.04 0.00 0.01 | 0.00 0.00 | 3.34 3.34", "O4 | 0.24 1.41 -1.64 | -0.10 -0.06 0.08 | 0.00 0.00 | -1.67 -1.67", "O5 | 2.19 0.17 -0.28 | -0.05 -0.02 0.03 | 0.00 0.00 | -1.67 -1.67", "Si3 | 1.99 -2.23 -2.84 | -0.06 0.13 0.00 | 0.02 0.00 | 3.33 3.34", "O6 | 0.87 -3.24 -3.36 | -0.01 0.03 0.01 | 0.01 0.00 | -1.66 -1.67", "O7 | 2.93 -1.61 -3.96 | 0.01 -0.07 -0.07 | 0.06 0.00 | -1.63 -1.67"]}, "curves_in_HSE06": {"columns": "x | Q in u½Å | the cell's energy in eV above its own minimum, of F_i–H_i(+1) | of F_i–H_i(0). Brackets mark a point that the curve leaves out, as one charge's electrons are changing their state there or before it, and a dash one that wasn't obtained.", "points": ["-1.30 | -3.05 | 2.617 | 8.898", "-0.97 | -2.28 | 1.412 | 6.487", "-0.65 | -1.52 | 0.610 | 4.520", "-0.33 | -0.77 | 0.153 | 2.945", "0.00 | 0.00 | 0.000 | 1.682", "0.25 | 0.59 | 0.083 | 0.955", "0.50 | 1.17 | 0.311 | 0.430", "0.75 | 1.76 | (0.583) | 0.109", "1.00 | 2.34 | (0.755) | 0.000", "1.28 | 3.01 | (0.967) | 0.146", "1.57 | 3.69 | (1.419) | 0.608", "1.86 | 4.37 | – | 1.408", "2.16 | 5.07 | – | 2.607"]}, "repeats": {"HSE06_in_72_sites_at_one_k_point": {"note": "A relaxation energy is a rough one, from an extended curve.", "level_above_valence_band_eV": 0.55, "distance_u½Å": 2.14, "relaxation_energies_eV": [1.7, 2.06], "barriers_eV": {"electron": "over 2.5"}}, "HSE06_in_288_sites_at_one_k_point": {"note": "A relaxation energy is a rough one, from an extended curve.", "level_above_valence_band_eV": 0.54, "distance_u½Å": 2.32, "relaxation_energies_eV": [1.63, 2.04], "barriers_eV": {"electron": "over 2.5"}, "cross_sections_at_300_K_cm²": {"electron": "under 1e-24", "hole": 8.1e-18}}}, "host_crystal": {"primitive_cell_Å": ["4.9192 0.0000 0.0000", "-2.4596 4.2602 0.0000", "0.0000 0.0000 5.4160"], "supercell_matrix": [[-2, 1, 0], [-2, -3, 0], [2, 1, 2]], "nearest_image_Å": 13, "means_over_directions_in_r²SCAN": {"optical_permittivity": 2.4, "static_permittivity": 4.5, "mean_longitudinal_optical_phonon_meV": 124}, "masses_of_one_band_and_valley_in_HSE06": {"electron": {"density_of_states": 0.49, "harmonic_mean": 0.49}, "hole": {"density_of_states": 4.2, "harmonic_mean": 3.0}}}, "notes_on_the_results": {"notes_with_values_in_HSE06_unless_they_name_another_method": ["This F_i–H_i(0) lies 0.41 eV above the lowest that was found at that charge, and so is metastable. The level between the two charges' lowest states is at 0.13 eV from the valence band's edge.", "In r²SCAN the level lies outside the gap, so one of the two charges would give up its carrier to a band.", "A level that involves a strongly relaxed state can depend on the cell. "]}, "run_times": ["HSE06 relaxation and search for lower electronic states in our DFT code, 4 runs (146 atoms): 21 to 39 s each on one H200.", "HSE06 in our DFT code: both charges' relaxations, the points of both curves, and the searches for lower electronic states, 3 runs (74 to 290 atoms): 93 to 371 s each on one H200.", "HSE06 relaxation of the perfect supercell, and band edges in the primitive cell, in our DFT code, 3 runs (72 to 288 atoms): 14 to 18 s each on one H200.", "HSE06 electron–phonon couplings with the band edges in our DFT code, 2 runs (146 to 290 atoms): 72 to 273 s each on one H200.", "DD-r²SCAN in our DFT code: both charges' relaxations, the points of both curves, and the searches for lower electronic states (146 atoms): 236 s on one H200.", "DD-r²SCAN relaxation of the perfect supercell, and band edges in the primitive cell, in our DFT code (144 atoms): 16 s on one H200.", "HISS in our DFT code: both charges' relaxations, the points of both curves, and the searches for lower electronic states (146 atoms): 247 s on one H200.", "HISS relaxation of the perfect supercell, and band edges in the primitive cell, in our DFT code (144 atoms): 24 s on one H200.", "r²SCAN in our DFT code: both charges' relaxations, the points of both curves, and the searches for lower electronic states (146 atoms): 415 s on 32 vCPUs (AMD EPYC).", "r²SCAN relaxation of the perfect supercell, and band edges in the primitive cell, in our DFT code (144 atoms): 10 s on 32 vCPUs (AMD EPYC)."]}